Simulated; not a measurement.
{"formula": "RhSbP", "space_group": "P2_1/c", "property": "lattice thermal conductivity", "of": {"temperature_K": 600}, "method": {"name": "the phonons' Boltzmann equation with three-phonon, four-phonon and isotope scattering, and wave-like tunnelling between branches, on forces from r²SCAN", "program": "The DFT code, phono3py 4.13 and FourPhonon 1.3, with our own scripts for the force constants", "known_error": "In our test of r²SCAN near 300 K on 44 crystals that are bonded in three dimensions, it lay typically 13% above single crystals' measured values and 50% above polycrystals', and one in ten was off by a factor of 2."}, "notes": ["Sb and P are ordered here on sites with like surroundings, over which a real sample may mix them at random. The conductivity is the ordered model's. Scattering by disorder is left out, so the disordered alloy's may be several times lower, above all where it mixes unlike masses.", "The conductivity is a mean over directions, for the perfect lattice as it is at 0 K, whether or not that survives to this temperature.", "The force constants were fitted to the forces in 118 randomly displaced supercells, with Born charges found by perturbation theory with r²SCAN.", "The strongest bonds set the cubic forces' share, which says little of a loosely held atom.", "The carriers' medians are weighted by the heat that each mode carries, and that of the free path needn't be the product of the other two. These medians follow whichever modes still carry the heat, so more scattering can raise them.", "Branches are counted from the lowest at each wavevector.", "The phonons' mesh has 729 wavevectors, and a listed mode's share of the heat is that of all its equivalent wavevectors together. The modes nearest Γ also stand for the longer waves that the mesh misses, so their shares, and those of the lowest frequencies, depend on the mesh.", "Tunnelling between branches is in the conductivity, and is left out of the shares of the heat and of the medians.", "The grains' walls are taken to scatter every phonon. The values by axis within one grain include tunnelling.", "Wavevectors q are in the reciprocal axes of the conventional cell.", "The values leave out spin–orbit coupling."], "caution": "The crystal's structure or ground state is in some doubt; see the notes after the results.", "values": {"conductivity_W_per_m_K": 12, "conductivity_by_axis_W_per_m_K": {"a": 12, "b": 12, "c": 12}, "principal_conductivities_W_per_m_K": [10, 12, 12], "isotopically_pure_conductivity_W_per_m_K": 12, "conductivity_in_100_nm_grains_W_per_m_K": 6.3, "conductivity_by_axis_within_one_100_nm_grain_W_per_m_K": {"a": 6.1, "b": 7.0, "c": 6.3}, "frequency_below_which_heat_is_carried_in_100_nm_grains_cm-1": {"50%": 85, "90%": 147}, "percent_of_heat_by_the_lowest_three_branches_in_100_nm_grains": 70, "lattice_thermal_diffusivity_mm2_per_s": 5.3, "isochoric_heat_capacity_MJ_per_m3_K": 2.18, "heat_carriers": {"median_free_path_nm": 68, "median_speed_km_per_s": 3.1, "median_lifetime_ps": 20, "percent_of_heat_capacity_that_carries_half_the_heat": 1.1}, "frequency_below_which_heat_is_carried_cm-1": {"50%": 66, "90%": 125}, "percent_of_heat_by_frequency_cm-1": {"0 to 20": 7, "20 to 40": 19, "40 to 60": 19, "60 to 80": 19, "80 to 100": 15, "100 to 120": 9, "120 to 140": 5, "140 to 160": 2, "over 160": 4}, "percent_of_heat_by_branch": {"1": 36, "2": 23, "3": 22, "4": 3, "5": 4, "6": 2, "7 to 36": 9}, "modes_that_carry_the_most_heat": [{"branch": 3, "at": "q = (1/9, 0, −1/9)", "equivalent_wavevectors": 2, "frequency_cm-1": 40, "speed_km_per_s": 5.5, "lifetime_ps": 110, "percent_of_heat": 2.8}, {"branch": 1, "at": "q = (0, 0, 1/9)", "equivalent_wavevectors": 2, "frequency_cm-1": 19, "speed_km_per_s": 3.3, "lifetime_ps": 280, "percent_of_heat": 2.5}, {"branch": 1, "at": "q = (1/9, 0, 0)", "equivalent_wavevectors": 2, "frequency_cm-1": 18, "speed_km_per_s": 2.9, "lifetime_ps": 320, "percent_of_heat": 2.2}, {"branch": 1, "at": "q = (0, 1/9, 0)", "equivalent_wavevectors": 2, "frequency_cm-1": 17, "speed_km_per_s": 2.9, "lifetime_ps": 290, "percent_of_heat": 2.0}, {"branch": 3, "at": "q = (1/9, 1/9, 0)", "equivalent_wavevectors": 4, "frequency_cm-1": 51, "speed_km_per_s": 5.6, "lifetime_ps": 33, "percent_of_heat": 1.5}, {"branch": 3, "at": "q = (0, 0, 1/9)", "equivalent_wavevectors": 2, "frequency_cm-1": 39, "speed_km_per_s": 5.9, "lifetime_ps": 47, "percent_of_heat": 1.4}, {"branch": 3, "at": "q = (0, 1/9, 1/9)", "equivalent_wavevectors": 4, "frequency_cm-1": 51, "speed_km_per_s": 5.7, "lifetime_ps": 29, "percent_of_heat": 1.3}, {"branch": 1, "at": "q = (0, 1/9, 1/9)", "equivalent_wavevectors": 4, "frequency_cm-1": 28, "speed_km_per_s": 3.5, "lifetime_ps": 76, "percent_of_heat": 1.3}], "heat_capacity_weighted_anharmonic_linewidth_percent_of_frequency": 0.93, "cubic_forces_at_classical_thermal_displacements_percent_of_harmonic": 19, "four_phonon_percent_of_heat_carrying_phonons_scattering": 5, "tunnelling_percent_of_conductivity": 1}, "structure": {"cell": {"a": 6.239, "b": 6.199, "c": 6.256, "beta": 113.52}, "sites": [["Rh", "4e", 0.2058, 0.0158, 0.2032], ["Sb", "4e", 0.3421, 0.6237, 0.1402], ["P", "4e", 0.1488, 0.1364, 0.8273]], "relaxed_in": "r²SCAN", "starting_structure": "a calculated one from the Alexandria database"}, "ground_state": {"method": "r²SCAN", "program": "dft", "energy_above_hull_meV_per_atom": 0, "magnetic_order": "none"}, "notes_on_the_results": {"notes": ["The direction of the lowest principal value lies 29° from the normal to b and c.", "The conductivity would be 6% higher without four-phonon scattering, and 1% lower in the relaxation-time approximation.", "Our own correction for the longest sound waves, which phono3py's mesh samples poorly, gives 12% of the conductivity.", "By the fitted force constants, the lowest optical mode at Γ is 98 cm⁻¹, with 74% of its kinetic energy on Sb and 17% on Rh; and the lowest mode of the waves that double the cell, at q = (1/2, 0, 0), is 63 cm⁻¹, moving the atoms mostly along c, with 48% of its kinetic energy on Sb, 39% on Rh and 14% on P. A mode can be low because its atoms are heavy, so these shares needn't show which atom is held most loosely.", "A separate calculation of its harmonic spectrum, by frozen waves, found no imaginary mode at its own wavevectors.", "The remaining notes are on the crystal's structure and ground state.", "Without spin–orbit coupling, a narrow gap in r²SCAN of a compound of Sb, Te, Hg or Tl can be too wide as well as too narrow."]}, "run_times": {"this_property": ["Drawing of randomly displaced supercells: 2 s on 4 vCPUs (AMD EPYC).", "r²SCAN single point, 98 runs: from 7 s (48 atoms, 2×2×2 k-mesh) to 30 s (60 atoms, 16 k-points) on 16 vCPUs, summing to 23 min.", "r²SCAN single point, 24 runs: from 21 s (36 atoms, 2×2×2 k-mesh) to 33 s (48 atoms, 6 k-points) on 4 vCPUs (AMD EPYC), summing to 11 min.", "r²SCAN DFPT permittivity and Born charges with their ground state (12 atoms, 180 k-points, 900-point k-mesh for the density and further k-points of its own for the field's response): 2.2 min on 16 vCPUs (AMD EPYC).", "phono3py and FourPhonon, phonon Boltzmann transport with three-phonon scattering and randomly sampled four-phonon processes, after a fit of force constants to given forces (12 atoms, 729 three-phonon q-points): 7.8 min on 16 vCPUs (Intel Xeon).", "Together these used 9.5 vCPU-hours."]}}